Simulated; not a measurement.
{"formula": "Ta5Mo4Cr", "space_group": "P4/mmm", "property": "orbital make-up of the electronic states", "method": {"name": "r²SCAN, with Löwdin's projections of the states", "program": "our DFT code", "known_error": "In our tests on 61 crystals, our DFT code and VASP agreed within 0.05 eV on a centre and 1 point on a share nine times in ten, but another choice of orbitals often changes a share by 10 to 60% of itself, and typically moves a centre by 0.1 eV, or by 0.3 for an early metal's d and 0.7 for a metal's p."}, "notes": ["Our DFT code projects the states on free atoms' orbitals, made orthogonal by Löwdin's method, and our own script averages over energy, so counts and shares are approximate.", "A shell's centre is the mean energy of the middle 80% of its filled states, over all its element's atoms, and its marks are the means around their 10% and 90% points. Its count includes its share of the bonds, so a formally empty shell has one too.", "Energies are from the Fermi level, and states are counted down to −17 eV. A shell may have gaps between its marks, so its centre is a mean and needn't be a level. Weight in a distant band can pull a mark far out, and the centre too.", "Densities of states are of both spins, and are converged to about 5%, except beside narrow peaks and in dips. Those at the Fermi level are averaged over about 0.1 eV, so beside a steep edge they take in its tail.", "The rest of the states lies in shells that aren't named, such as most elements' outer s, or in no orbital, as between the atoms. Most metals' empty p shells aren't projected on, so their neighbours' counts and shares take in part of that weight.", "These states are calculated without spin–orbit coupling, which would split Ta 5d.", "The remaining notes are on the crystal's structure and ground state.", "r²SCAN puts the magnetic metals Cr, Fe and Co too low in energy beside many of their compounds, so one that has been made can seem unstable, most of all where that element is among its competing phases.", "r²SCAN can give a metal moments that are too large, or that the real one lacks, and can choose the wrong order."], "structure": {"cell": {"a": 3.196, "c": 15.971}, "sites": [["Ta", "1a", 0, 0, 0], ["Ta", "2g", 0, 0, 0.2025], ["Ta", "2g", 0, 0, 0.4041], ["Mo", "2h", 0.5, 0.5, 0.1012], ["Mo", "2h", 0.5, 0.5, 0.3039], ["Cr", "1d", 0.5, 0.5, 0.5]], "relaxed_in": "r²SCAN", "starting_structure": "a calculated one from the Alexandria database"}, "values": {"filled_shells": {"Ta 5d": {"electrons_per_atom": 3.9, "centre_eV": -2.09, "lower_mark_eV": -4.0, "upper_mark_eV": -0.5}, "Mo 4d": {"electrons_per_atom": 5.3, "centre_eV": -2.02, "lower_mark_eV": -4.0, "upper_mark_eV": -0.5}, "Cr 3d": {"electrons_per_atom": 5.2, "centre_eV": -1.49, "lower_mark_eV": -3.3, "upper_mark_eV": -0.4}}, "states_at_the_fermi_level_per_eV_per_atom": 0.69, "mean_states_per_eV_per_atom_in_ranges_from_the_fermi_level": {"−1.5 to 0 eV": 1.32, "−0.3 to 0 eV": 0.91, "0 to 0.3 eV": 0.61, "0 to 1.5 eV": 0.44}, "shares_at_the_fermi_level_percent": {"Mo 4d": 36, "Ta 5d": 30, "Cr 3d": 16, "the rest": 17}, "states_at_the_fermi_level_per_eV_per_atom_of_its_element": {"Ta 5d": 0.42, "Mo 4d": 0.62, "Cr 3d": 1.14}}, "ground_state": {"method": "r²SCAN", "program": "our DFT code", "energy_above_hull_meV_per_atom": 41, "magnetic_order": "ferromagnetic"}, "notes_on_the_results": {"notes": ["Within 1.5 eV of the Fermi level the density of states, per eV and atom and averaged over about 0.1 eV, is highest (1.74) at −0.75 eV. It stays above half of that from −2.33 to −0.12 eV, which reaches beyond those 1.5 eV. Within 1.5 eV of the Fermi level it is lowest (0.25) at +1.20 eV."]}, "run_times": {"this_property": ["Our DFT code, r²SCAN single point with density of states, 2 runs (10 atoms, 2,205-point k-mesh for the density of states, spin-polarised): 35 s (363 k-points) and 76 s (1,156 k-points) on 16 vCPUs (AMD EPYC)."]}}